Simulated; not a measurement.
{"material": "amorphous Ge₀.₇Si₀.₃O₂ on Ge₇Sn", "family": "amorphous insulators on silicon, germanium and other cubic channels", "design": {"channel": "Ge7Sn", "host": "Ge", "guest": "Si", "share": 0.3, "nitrogen": 0}, "what": "one periodic stack of amorphous Ge₀.₇Si₀.₃O₂ and Ge₇Sn(001), with two interfaces", "formula": "Sn12Ge111O116Si15", "method": "A stack is periodic, with two abrupt interfaces on Ge₇Sn(001), and has no native oxide, interlayer, hydrogen or fixed charge. The insulator has just enough extra anions to take the electrons of the faces' cut bonds. The channel is an unstrained, ordered cell of eight atoms, and not a random alloy. The insulator was melted and quenched between the faces by the learned potential PET-MAD, with every mass set to 25 u, under restraints that keep the channel whole, its back bonds free of anions, the anions apart and the film unpolarised. Then r²SCAN relaxed it for up to about eight steps at one k-point, with the channel's inner planes held, and lined up the two sides by the potentials at their atoms. The insulator's edges are medians over 6 cells of the glass alone, which PET-MAD quenched and r²SCAN relaxed. They are from PBE0 with 1/ε∞ of exact exchange, in one snapshot of PET-MAD's zero-point and 300 K vibrations. The channel's edges are HSE06's at r²SCAN's lattice, with the valence edge raised as spin–orbit coupling raises r²SCAN's. The code is our DFT code, but for the channel's lattice and spin–orbit shift and the glass's ε∞, which are VASP's.", "check_against_measurements": {"summary": "This method failed its check, against internal photoemission from one group on 12 channels and photoemission from seven groups on silicon. Between channels, a change in the insulator's conduction edge over the channel's valence edge was 0.68 eV off (root mean square), where 0.5 was allowed and predicting no change gives 0.70. A change of insulator was 0.69 eV off for electrons, against 0.64, and 0.87 for holes, against 0.92. Without silica, both were about twice as far off as predicting no change. Against internal photoemission, the conduction edges of insulators other than silica lay 0.5 eV too low on silicon, on average, and 0.5 eV too high on germanium. Barriers for holes were 0.7 eV too high on average, and Al₂O₃'s and HfO₂'s on silicon 0.9 to 2.3 eV too high. Nine of the alloy channels weren't compared, SiGe among them. The channel's gap, which the barrier for electrons subtracts, is unchecked, as are the density, the permittivity and the bonds.", "properties": {}}, "caveats": ["The potential feels no long-range field, and it sets where the ions near the interface end up, and so the interface's dipole. Melting eight pairs again in r²SCAN moved their mean barriers by up to 0.7 eV, and the standard errors leave that out.", "A stack has a gap if r²SCAN gives it over 0.3 eV at its one k-point. The others are averaged in, and the mean is unsound if they are the majority.", "By our own rule, a cell is partly crystallised if its cations' strongest Bragg peak is over half a perfect crystal's. Glassy ones have 0.15 to 0.4 of it, and some lie between.", "The hybrid's gaps of these glasses can miss those of real films by about 2 eV either way. Silica's is 9.9 eV against a measured 8.9 (Afanas'ev and Stesmans, 2000)."], "caution": "Some of these results are doubtful; see the notes after them.", "this_stack": {"electron_barrier_ev": 2.498, "hole_barrier_ev": 4.93, "r2scan_gap_at_one_k_point_ev": 0.316}, "mean_of_all_stacks": {"electron_barrier_ev": 2.435, "hole_barrier_ev": 4.993, "percent_with_a_gap": 50.0}, "partly_crystallised": false, "strongest_bragg_peak_of_the_cations": 0.144, "mean_atom_of_the_channel_faces": {"bonds_to_insulator_anions": 2.0, "bonds_to_insulator_cations": 0.0, "bonds_along_the_face": 0.0, "share_with_under_four_bonds": 0.0}, "largest_force_left_ev_angstrom": 0.056, "quench_ps": 14.7, "structure_from_learned_potential": {"lattice_angstrom": [[11.592, 0.0, 0.0], [0.0, 11.592, 0.0], [0.0, 0.0, 34.274]], "sites_fractional": [["Ge", 0.0161, 0.9886, 0.4247], ["Ge", 0.2616, 0.2952, 0.4204], ["Ge", 0.9995, 0.5035, 0.4314], ["Ge", 0.2756, 0.7785, 0.4259], ["Ge", 0.4829, 0.9815, 0.4334], ["Ge", 0.7875, 0.2822, 0.4159], ["Ge", 0.575, 0.537, 0.4188], ["Ge", 0.799, 0.8147, 0.4407], ["Ge", 0.1205, 0.3957, 0.3807], ["Sn", 0.3785, 0.1295, 0.3859], ["Ge", 0.1338, 0.8707, 0.3806], ["Sn", 0.3904, 0.6237, 0.3856], ["Ge", 0.6362, 0.3769, 0.3776], ["Sn", 0.8977, 0.1248, 0.3786], ["Ge", 0.6367, 0.8844, 0.3904], ["Sn", 0.8581, 0.6417, 0.3927], ["Ge", 0.0134, 0.264, 0.3366], ["Ge", 0.2502, 0.0015, 0.3394], ["Ge", 0.0009, 0.7512, 0.3404], ["Ge", 0.2534, 0.5057, 0.3391], ["Ge", 0.5053, 0.2533, 0.3391], ["Ge", 0.7483, 0.0003, 0.3407], ["Ge", 0.5118, 0.7618, 0.3413], ["Ge", 0.7576, 0.5046, 0.338], ["Ge", 0.125, 0.125, 0.2973], ["Ge", 0.375, 0.375, 0.2973], ["Ge", 0.125, 0.625, 0.2973], ["Ge", 0.375, 0.875, 0.2973], ["Ge", 0.625, 0.125, 0.2973], ["Ge", 0.875, 0.375, 0.2973], ["Ge", 0.625, 0.625, 0.2973], ["Ge", 0.875, 0.875, 0.2973], ["Ge", 0.0041, 0.9959, 0.2565], ["Ge", 0.2459, 0.2541, 0.2565], ["Ge", 0.0041, 0.4959, 0.2565], ["Ge", 0.2459, 0.7541, 0.2565], ["Ge", 0.5041, 0.9959, 0.2565], ["Ge", 0.7459, 0.2541, 0.2565], ["Ge", 0.5041, 0.4959, 0.2565], ["Ge", 0.7459, 0.7541, 0.2565], ["Ge", 0.125, 0.375, 0.2128], ["Sn", 0.375, 0.125, 0.2128], ["Ge", 0.125, 0.875, 0.2128], ["Sn", 0.375, 0.625, 0.2128], ["Ge", 0.625, 0.375, 0.2128], ["Sn", 0.875, 0.125, 0.2128], ["Ge", 0.625, 0.875, 0.2128], ["Sn", 0.875, 0.625, 0.2128], ["Ge", 0.0041, 0.2541, 0.1691], ["Ge", 0.2459, 0.9959, 0.1691], ["Ge", 0.0041, 0.7541, 0.1691], ["Ge", 0.2459, 0.4959, 0.1691], ["Ge", 0.5041, 0.2541, 0.1691], ["Ge", 0.7459, 0.9959, 0.1691], ["Ge", 0.5041, 0.7541, 0.1691], ["Ge", 0.7459, 0.4959, 0.1691], ["Ge", 0.125, 0.125, 0.1282], ["Ge", 0.375, 0.375, 0.1282], ["Ge", 0.125, 0.625, 0.1282], ["Ge", 0.375, 0.875, 0.1282], ["Ge", 0.625, 0.125, 0.1282], ["Ge", 0.875, 0.375, 0.1282], ["Ge", 0.625, 0.625, 0.1282], ["Ge", 0.875, 0.875, 0.1282], ["Ge", 0.999, 0.9967, 0.0896], ["Ge", 0.2508, 0.2496, 0.0852], ["Ge", 0.9947, 0.5014, 0.0847], ["Ge", 0.2572, 0.7332, 0.0825], ["Ge", 0.5035, 0.995, 0.0884], ["Ge", 0.7508, 0.2511, 0.0897], ["Ge", 0.5055, 0.4965, 0.0884], ["Ge", 0.7536, 0.7395, 0.0866], ["Ge", 0.1133, 0.37, 0.0453], ["Sn", 0.3748, 0.109, 0.0403], ["Ge", 0.1037, 0.8559, 0.0506], ["Sn", 0.3833, 0.5677, 0.0291], ["Ge", 0.631, 0.3709, 0.0496], ["Sn", 0.8624, 0.1161, 0.045], ["Ge", 0.6163, 0.8565, 0.051], ["Sn", 0.8588, 0.6086, 0.0326], ["Ge", 0.0192, 0.2197, 0.0047], ["Ge", 0.2031, 0.9923, 0.0103], ["Ge", 0.957, 0.791, 0.9998], ["Ge", 0.2001, 0.4853, 0.9921], ["Ge", 0.4918, 0.2759, 0.0089], ["Ge", 0.7335, 0.9701, 0.0076], ["Ge", 0.5058, 0.7427, 0.0023], ["Ge", 0.734, 0.4476, 0.9879], ["O", 0.2482, 0.3448, 0.5825], ["Ge", 0.6296, 0.2884, 0.576], ["O", 0.4239, 0.4728, 0.9262], ["O", 0.7802, 0.1617, 0.9295], ["Ge", 0.2354, 0.1124, 0.6769], ["O", 0.6701, 0.814, 0.7573], ["Ge", 0.1047, 0.173, 0.4842], ["O", 0.3779, 0.8201, 0.9902], ["O", 0.4888, 0.3239, 0.5897], ["O", 0.0655, 0.8152, 0.5964], ["O", 0.2199, 0.2563, 0.4686], ["O", 0.9513, 0.9417, 0.7105], ["Si", 0.4063, 0.1161, 0.913], ["Si", 0.8474, 0.2307, 0.4917], ["O", 0.4148, 0.0175, 0.9464], ["O", 0.0874, 0.3225, 0.7301], ["O", 0.4011, 0.397, 0.0036], ["O", 0.3502, 0.4165, 0.4346], ["Ge", 0.5621, 0.4781, 0.9066], ["Si", 0.505, 0.6992, 0.6612], ["O", 0.5539, 0.9541, 0.8079], ["Ge", 0.5688, 0.8259, 0.8353], ["Ge", 0.6372, 0.1363, 0.9407], ["Ge", 0.9794, 0.4898, 0.6459], ["Ge", 0.7854, 0.318, 0.6466], ["Ge", 0.2206, 0.2779, 0.7491], ["Si", 0.19, 0.0515, 0.8612], ["Ge", 0.2366, 0.359, 0.6332], ["O", 0.9123, 0.0238, 0.6341], ["O", 0.5246, 0.026, 0.4817], ["O", 0.8768, 0.74, 0.7207], ["O", 0.3813, 0.4185, 0.5211], ["Ge", 0.7961, 0.109, 0.8163], ["O", 0.579, 0.3665, 0.8734], ["O", 0.6852, 0.1946, 0.8349], ["O", 0.0896, 0.558, 0.7602], ["Ge", 0.2152, 0.3963, 0.8331], ["Si", 0.9876, 0.23, 0.557], ["O", 0.9195, 0.8703, 0.7842], ["O", 0.944, 0.4991, 0.6957], ["Ge", 0.8719, 0.6404, 0.8821], ["O", 0.0741, 0.5446, 0.4772], ["O", 0.5479, 0.5043, 0.4689], ["O", 0.7475, 0.0566, 0.7706], ["O", 0.7979, 0.3582, 0.4994], ["O", 0.9965, 0.2119, 0.9539], ["O", 0.2406, 0.6608, 0.6205], ["O", 0.3191, 0.0801, 0.8786], ["Si", 0.6238, 0.4969, 0.6931], ["O", 0.2024, 0.7317, 0.4676], ["Ge", 0.3203, 0.3656, 0.9204], ["O", 0.4971, 0.3021, 0.7922], ["Ge", 0.5119, 0.1574, 0.5055], ["O", 0.7013, 0.389, 0.6801], ["Ge", 0.4534, 0.4155, 0.7603], ["O", 0.5707, 0.6134, 0.8847], ["O", 0.8596, 0.4288, 0.6229], ["O", 0.5768, 0.7945, 0.6855], ["O", 0.2559, 0.1437, 0.7273], ["O", 0.907, 0.4136, 0.775], ["O", 0.2582, 0.5408, 0.8288], ["O", 0.2836, 0.9742, 0.6615], ["O", 0.5798, 0.581, 0.6574], ["O", 0.3407, 0.8155, 0.9043], ["O", 0.8499, 0.8928, 0.9871], ["O", 0.7007, 0.4192, 0.5668], ["Ge", 0.8316, 0.4339, 0.5415], ["O", 0.1408, 0.9337, 0.8818], ["O", 0.8883, 0.2289, 0.6684], ["O", 0.1023, 0.1558, 0.8706], ["Ge", 0.0075, 0.4478, 0.7388], ["O", 0.4591, 0.7686, 0.6229], ["Ge", 0.3533, 0.636, 0.8035], ["O", 0.5695, 0.8506, 0.8862], ["O", 0.9645, 0.3692, 0.5549], ["O", 0.7234, 0.9637, 0.677], ["O", 0.1718, 0.6243, 0.6931], ["O", 0.0882, 0.1202, 0.6695], ["Ge", 0.8657, 0.9254, 0.6681], ["O", 0.104, 0.1852, 0.5348], ["O", 0.2941, 0.8783, 0.5868], ["O", 0.9006, 0.9265, 0.4511], ["O", 0.3124, 0.4724, 0.6542], ["O", 0.7579, 0.1875, 0.458], ["Ge", 0.3354, 0.8912, 0.9477], ["O", 0.2384, 0.7789, 0.8272], ["O", 0.0668, 0.3893, 0.8433], ["O", 0.5911, 0.7413, 0.9602], ["Si", 0.5885, 0.9344, 0.6811], ["O", 0.764, 0.7762, 0.4902], ["Ge", 0.3722, 0.3111, 0.5571], ["O", 0.2951, 0.3397, 0.8715], ["O", 0.8395, 0.3573, 0.9665], ["O", 0.093, 0.392, 0.6426], ["O", 0.1133, 0.0378, 0.4618], ["O", 0.9221, 0.193, 0.8154], ["O", 0.5424, 0.1296, 0.9009], ["O", 0.5213, 0.435, 0.7161], ["Ge", 0.8484, 0.8468, 0.8287], ["O", 0.0036, 0.1957, 0.6016], ["O", 0.8761, 0.4055, 0.4281], ["O", 0.6905, 0.5801, 0.7233], ["O", 0.1099, 0.5999, 0.9765], ["O", 0.9734, 0.2329, 0.469], ["O", 0.0002, 0.7483, 0.5026], ["O", 0.7746, 0.712, 0.9127], ["O", 0.2941, 0.2298, 0.6513], ["O", 0.2239, 0.2783, 0.8002], ["Si", 0.9477, 0.7457, 0.6076], ["Ge", 0.2672, 0.9032, 0.789], ["Ge", 0.612, 0.3229, 0.8255], ["O", 0.8248, 0.9879, 0.8462], ["O", 0.6576, 0.4932, 0.9463], ["Si", 0.1612, 0.6603, 0.739], ["O", 0.6929, 0.6299, 0.4195], ["O", 0.9903, 0.6148, 0.618], ["O", 0.5075, 0.9809, 0.645], ["O", 0.0929, 0.7839, 0.7431], ["Ge", 0.6262, 0.731, 0.9112], ["O", 0.6277, 0.1884, 0.5371], ["O", 0.3862, 0.1743, 0.5347], ["Si", 0.8785, 0.2604, 0.9342], ["O", 0.7133, 0.7766, 0.8323], ["O", 0.8332, 0.5196, 0.8546], ["Si", 0.9752, 0.144, 0.644], ["O", 0.3172, 0.3898, 0.74], ["O", 0.463, 0.5392, 0.7886], ["O", 0.2015, 0.4101, 0.9472], ["O", 0.8203, 0.6388, 0.7868], ["O", 0.1825, 0.6725, 0.5406], ["Ge", 0.754, 0.6953, 0.7453], ["O", 0.3628, 0.2296, 0.9367], ["O", 0.8801, 0.7931, 0.6454], ["O", 0.5497, 0.9937, 0.7228], ["O", 0.9642, 0.5793, 0.9168], ["O", 0.2853, 0.6776, 0.7596], ["O", 0.9074, 0.3003, 0.8905], ["Si", 0.2761, 0.6053, 0.662], ["O", 0.3772, 0.8766, 0.4462], ["Ge", 0.8648, 0.7192, 0.5228], ["O", 0.8569, 0.7619, 0.5714], ["Ge", 0.2112, 0.8008, 0.877], ["Ge", 0.3825, 0.9035, 0.6284], ["O", 0.0126, 0.7796, 0.9522], ["O", 0.8527, 0.5712, 0.5256], ["O", 0.206, 0.0219, 0.8154], ["Ge", 0.8173, 0.4988, 0.8042], ["O", 0.6413, 0.0107, 0.9689], ["O", 0.687, 0.4274, 0.7993], ["Si", 0.9619, 0.8344, 0.7409], ["Si", 0.1155, 0.6695, 0.4976], ["Ge", 0.0016, 0.256, 0.8537], ["O", 0.1423, 0.132, 0.0094], ["O", 0.9378, 0.7546, 0.8557], ["O", 0.1989, 0.9401, 0.9618], ["Ge", 0.6322, 0.96, 0.7639], ["O", 0.8769, 0.1703, 0.5338], ["O", 0.4528, 0.7422, 0.8202], ["O", 0.5908, 0.2551, 0.9689], ["O", 0.155, 0.6824, 0.9014], ["O", 0.7037, 0.2299, 0.6158], ["Si", 0.0639, 0.6585, 0.9362], ["Ge", 0.1991, 0.7561, 0.5838], ["O", 0.3855, 0.6658, 0.6831], ["O", 0.5022, 0.262, 0.4683], ["Ge", 0.442, 0.4, 0.4754]]}, "structure_after_r2scan": {"lattice_angstrom": [[11.592, 0.0, 0.0], [0.0, 11.592, 0.0], [0.0, 0.0, 34.274]], "sites_fractional": [["Ge", 0.0119, 0.9858, 0.423], ["Ge", 0.2542, 0.2935, 0.4211], ["Ge", 0.9938, 0.4972, 0.4309], ["Ge", 0.2691, 0.7756, 0.4245], ["Ge", 0.4763, 0.9799, 0.4322], ["Ge", 0.783, 0.2761, 0.416], ["Ge", 0.5697, 0.5389, 0.4175], ["Ge", 0.7939, 0.8114, 0.4395], ["Ge", 0.1183, 0.3947, 0.3798], ["Sn", 0.3725, 0.1304, 0.3857], ["Ge", 0.1297, 0.8682, 0.3793], ["Sn", 0.3865, 0.626, 0.3841], ["Ge", 0.6324, 0.3749, 0.3781], ["Sn", 0.8958, 0.1243, 0.3775], ["Ge", 0.6332, 0.8839, 0.3898], ["Sn", 0.855, 0.6376, 0.3914], ["Ge", 0.013, 0.2633, 0.3363], ["Ge", 0.2479, 0.9992, 0.3391], ["Ge", 0.9976, 0.7478, 0.34], ["Ge", 0.2519, 0.5045, 0.3387], ["Ge", 0.5038, 0.2521, 0.3391], ["Ge", 0.7467, 0.9982, 0.3401], ["Ge", 0.5121, 0.7622, 0.3411], ["Ge", 0.755, 0.5007, 0.3382], ["Ge", 0.125, 0.125, 0.2973], ["Ge", 0.375, 0.375, 0.2973], ["Ge", 0.125, 0.625, 0.2973], ["Ge", 0.375, 0.875, 0.2973], ["Ge", 0.625, 0.125, 0.2973], ["Ge", 0.875, 0.375, 0.2973], ["Ge", 0.625, 0.625, 0.2973], ["Ge", 0.875, 0.875, 0.2973], ["Ge", 0.0041, 0.9959, 0.2565], ["Ge", 0.2459, 0.2541, 0.2565], ["Ge", 0.0041, 0.4959, 0.2565], ["Ge", 0.2459, 0.7541, 0.2565], ["Ge", 0.5041, 0.9959, 0.2565], ["Ge", 0.7459, 0.2541, 0.2565], ["Ge", 0.5041, 0.4959, 0.2565], ["Ge", 0.7459, 0.7541, 0.2565], ["Ge", 0.125, 0.375, 0.2128], ["Sn", 0.375, 0.125, 0.2128], ["Ge", 0.125, 0.875, 0.2128], ["Sn", 0.375, 0.625, 0.2128], ["Ge", 0.625, 0.375, 0.2128], ["Sn", 0.875, 0.125, 0.2128], ["Ge", 0.625, 0.875, 0.2128], ["Sn", 0.875, 0.625, 0.2128], ["Ge", 0.0041, 0.2541, 0.1691], ["Ge", 0.2459, 0.9959, 0.1691], ["Ge", 0.0041, 0.7541, 0.1691], ["Ge", 0.2459, 0.4959, 0.1691], ["Ge", 0.5041, 0.2541, 0.1691], ["Ge", 0.7459, 0.9959, 0.1691], ["Ge", 0.5041, 0.7541, 0.1691], ["Ge", 0.7459, 0.4959, 0.1691], ["Ge", 0.125, 0.125, 0.1282], ["Ge", 0.375, 0.375, 0.1282], ["Ge", 0.125, 0.625, 0.1282], ["Ge", 0.375, 0.875, 0.1282], ["Ge", 0.625, 0.125, 0.1282], ["Ge", 0.875, 0.375, 0.1282], ["Ge", 0.625, 0.625, 0.1282], ["Ge", 0.875, 0.875, 0.1282], ["Ge", 0.9985, 0.997, 0.0894], ["Ge", 0.2506, 0.2492, 0.0852], ["Ge", 0.9944, 0.5008, 0.0847], ["Ge", 0.2577, 0.733, 0.082], ["Ge", 0.5039, 0.9939, 0.0885], ["Ge", 0.7505, 0.252, 0.0901], ["Ge", 0.5048, 0.4967, 0.0877], ["Ge", 0.752, 0.7403, 0.0864], ["Ge", 0.1118, 0.3687, 0.0454], ["Sn", 0.3757, 0.1079, 0.04], ["Ge", 0.1057, 0.8595, 0.0497], ["Sn", 0.3847, 0.5593, 0.0256], ["Ge", 0.6313, 0.3698, 0.049], ["Sn", 0.8612, 0.1171, 0.0447], ["Ge", 0.6155, 0.8563, 0.0497], ["Sn", 0.8608, 0.6128, 0.0317], ["Ge", 0.0162, 0.221, 0.0042], ["Ge", 0.2015, 0.9985, 0.0095], ["Ge", 0.9579, 0.796, 0.9997], ["Ge", 0.1969, 0.4808, 0.992], ["Ge", 0.4935, 0.2732, 0.0087], ["Ge", 0.7342, 0.9714, 0.0071], ["Ge", 0.5036, 0.7401, 0.0014], ["Ge", 0.7296, 0.4567, 0.9884], ["O", 0.241, 0.3414, 0.5814], ["Ge", 0.6221, 0.2847, 0.5745], ["O", 0.4126, 0.4641, 0.9254], ["O", 0.7735, 0.1674, 0.9267], ["Ge", 0.2293, 0.1066, 0.6754], ["O", 0.6707, 0.8156, 0.7517], ["Ge", 0.0974, 0.1663, 0.4837], ["O", 0.3694, 0.8141, 0.993], ["O", 0.4817, 0.3224, 0.5879], ["O", 0.0538, 0.7993, 0.5929], ["O", 0.208, 0.2571, 0.469], ["O", 0.9399, 0.9314, 0.7067], ["Si", 0.402, 0.105, 0.9133], ["Si", 0.8361, 0.2122, 0.4904], ["O", 0.4175, 0.003, 0.945], ["O", 0.0805, 0.3134, 0.733], ["O", 0.397, 0.3889, 0.0021], ["O", 0.3458, 0.4122, 0.4343], ["Ge", 0.5534, 0.4781, 0.9091], ["Si", 0.4925, 0.6918, 0.6604], ["O", 0.5473, 0.9528, 0.8027], ["Ge", 0.5606, 0.8255, 0.8308], ["Ge", 0.6325, 0.1405, 0.9399], ["Ge", 0.9744, 0.4753, 0.6469], ["Ge", 0.7782, 0.3084, 0.6458], ["Ge", 0.2168, 0.2698, 0.7495], ["Si", 0.1853, 0.0401, 0.8616], ["Ge", 0.2328, 0.3516, 0.6323], ["O", 0.9132, 0.0134, 0.6307], ["O", 0.5159, 0.0228, 0.4808], ["O", 0.8699, 0.7282, 0.7175], ["O", 0.3773, 0.4178, 0.5198], ["Ge", 0.7868, 0.1068, 0.8142], ["O", 0.5854, 0.3664, 0.8764], ["O", 0.6774, 0.1928, 0.8333], ["O", 0.0759, 0.5525, 0.7601], ["Ge", 0.2151, 0.3822, 0.8332], ["Si", 0.9761, 0.2222, 0.5554], ["O", 0.9106, 0.8626, 0.7808], ["O", 0.9349, 0.4816, 0.6962], ["Ge", 0.8596, 0.643, 0.8818], ["O", 0.0749, 0.5359, 0.4753], ["O", 0.5444, 0.5056, 0.4677], ["O", 0.7409, 0.0589, 0.7674], ["O", 0.7783, 0.3371, 0.4971], ["O", 0.9856, 0.2209, 0.9538], ["O", 0.2298, 0.6528, 0.6201], ["O", 0.3132, 0.0689, 0.8792], ["Si", 0.6133, 0.4887, 0.6925], ["O", 0.198, 0.7285, 0.4668], ["Ge", 0.3128, 0.3525, 0.9221], ["O", 0.4847, 0.3053, 0.7961], ["Ge", 0.5041, 0.1546, 0.5043], ["O", 0.6939, 0.3856, 0.6775], ["Ge", 0.4462, 0.4119, 0.7609], ["O", 0.5532, 0.6118, 0.8853], ["O", 0.8585, 0.4142, 0.622], ["O", 0.5661, 0.7895, 0.6829], ["O", 0.2496, 0.1381, 0.7256], ["O", 0.8945, 0.4066, 0.7758], ["O", 0.2582, 0.5262, 0.8278], ["O", 0.2763, 0.9682, 0.6601], ["O", 0.5647, 0.572, 0.6572], ["O", 0.3322, 0.799, 0.9072], ["O", 0.8489, 0.8943, 0.9852], ["O", 0.6948, 0.4149, 0.5647], ["Ge", 0.8195, 0.424, 0.5357], ["O", 0.1361, 0.9208, 0.881], ["O", 0.8763, 0.2138, 0.6677], ["O", 0.0946, 0.1432, 0.8693], ["Ge", 0.9978, 0.4372, 0.7405], ["O", 0.4447, 0.7583, 0.6217], ["Ge", 0.343, 0.6321, 0.8029], ["O", 0.5563, 0.8507, 0.881], ["O", 0.9521, 0.3608, 0.55], ["O", 0.7158, 0.9548, 0.6693], ["O", 0.1616, 0.61, 0.6925], ["O", 0.0824, 0.1173, 0.6675], ["Ge", 0.8587, 0.9155, 0.6636], ["O", 0.094, 0.1758, 0.5344], ["O", 0.2816, 0.8696, 0.5855], ["O", 0.8975, 0.9216, 0.4494], ["O", 0.308, 0.4662, 0.6527], ["O", 0.7516, 0.1689, 0.4555], ["Ge", 0.3312, 0.8821, 0.9495], ["O", 0.2357, 0.7634, 0.8284], ["O", 0.065, 0.3765, 0.8395], ["O", 0.572, 0.7671, 0.9563], ["Si", 0.5817, 0.9283, 0.6766], ["O", 0.7595, 0.7745, 0.4892], ["Ge", 0.3649, 0.3099, 0.5554], ["O", 0.2882, 0.3258, 0.8729], ["O", 0.8242, 0.3701, 0.9607], ["O", 0.0898, 0.3799, 0.644], ["O", 0.1116, 0.0339, 0.4599], ["O", 0.9162, 0.185, 0.8142], ["O", 0.5361, 0.1268, 0.9004], ["O", 0.5187, 0.4191, 0.717], ["Ge", 0.8383, 0.8419, 0.8255], ["O", 0.9902, 0.1964, 0.6007], ["O", 0.8731, 0.3975, 0.4291], ["O", 0.677, 0.5762, 0.722], ["O", 0.0984, 0.5885, 0.9757], ["O", 0.9633, 0.2199, 0.4687], ["O", 0.995, 0.7358, 0.501], ["O", 0.7579, 0.717, 0.9097], ["O", 0.2906, 0.2215, 0.6493], ["O", 0.2291, 0.2642, 0.8003], ["Si", 0.94, 0.7264, 0.6056], ["Ge", 0.2647, 0.8925, 0.7896], ["Ge", 0.6044, 0.323, 0.8276], ["O", 0.8115, 0.9824, 0.8426], ["O", 0.637, 0.5092, 0.9508], ["Si", 0.1496, 0.6513, 0.738], ["O", 0.6808, 0.6404, 0.4157], ["O", 0.9879, 0.6013, 0.6199], ["O", 0.4987, 0.9726, 0.6407], ["O", 0.0835, 0.7762, 0.7395], ["Ge", 0.6091, 0.7345, 0.9089], ["O", 0.6184, 0.1805, 0.537], ["O", 0.3767, 0.1733, 0.5326], ["Si", 0.87, 0.2671, 0.9325], ["O", 0.7028, 0.772, 0.8272], ["O", 0.8254, 0.5207, 0.8541], ["Si", 0.9678, 0.1365, 0.6423], ["O", 0.3105, 0.384, 0.7399], ["O", 0.4552, 0.5426, 0.7849], ["O", 0.1935, 0.3985, 0.948], ["O", 0.8136, 0.6335, 0.7842], ["O", 0.1787, 0.6621, 0.5389], ["Ge", 0.7466, 0.6895, 0.7429], ["O", 0.3547, 0.2159, 0.9378], ["O", 0.869, 0.7827, 0.6411], ["O", 0.5486, 0.993, 0.7178], ["O", 0.9458, 0.5825, 0.918], ["O", 0.2719, 0.6695, 0.759], ["O", 0.9052, 0.3001, 0.8883], ["Si", 0.2665, 0.5973, 0.6614], ["O", 0.3702, 0.8756, 0.4437], ["Ge", 0.8582, 0.7027, 0.5191], ["O", 0.8497, 0.7247, 0.5692], ["Ge", 0.2062, 0.7875, 0.8784], ["Ge", 0.3722, 0.8949, 0.6266], ["O", 0.0144, 0.7784, 0.9522], ["O", 0.8385, 0.555, 0.5134], ["O", 0.2044, 0.0104, 0.8157], ["Ge", 0.8072, 0.4967, 0.8042], ["O", 0.6402, 0.0186, 0.9697], ["O", 0.6758, 0.4269, 0.7999], ["Si", 0.9523, 0.8253, 0.7375], ["Si", 0.1126, 0.6609, 0.4958], ["Ge", 0.9966, 0.2469, 0.8525], ["O", 0.1405, 0.136, 0.0033], ["O", 0.9268, 0.7529, 0.8538], ["O", 0.1975, 0.9417, 0.9612], ["Ge", 0.6288, 0.9597, 0.7595], ["O", 0.867, 0.1567, 0.5332], ["O", 0.4456, 0.7438, 0.814], ["O", 0.5835, 0.2615, 0.966], ["O", 0.1419, 0.6689, 0.9002], ["O", 0.6956, 0.2245, 0.614], ["Si", 0.0535, 0.6528, 0.9366], ["Ge", 0.1906, 0.745, 0.5822], ["O", 0.3732, 0.6613, 0.6829], ["O", 0.5005, 0.2611, 0.4678], ["Ge", 0.4405, 0.3994, 0.4743]]}, "definitions": "The barrier for holes is the channel's valence edge less the insulator's, and that for electrons is the insulator's conduction edge less the channel's. By our own rule, the glass's valence edge passes over one filled level for every 20 anions, which in oxides usually puts it 0.2 to 0.7 eV under the highest, and with nitrogen can put it further. Its conduction edge passes over up to as many empty levels that are spread over fewer than ten atoms.", "notes_on_the_results": {"caveats": ["The channel has next to no gap in this calculation, and any that the real one has would lower the barrier for electrons."]}, "run_times": ["r²SCAN and HSE06 on the channel's crystal in our DFT code (8 atoms): 55 s on 16 vCPUs (Intel Xeon).", "melt, quench and vibrations of the glass with PET-MAD, 6 runs (111 atoms): 1,515 to 1,641 s each on 4 vCPUs (AMD EPYC).", "r²SCAN relaxation of the glass in our DFT code, 6 runs (111 atoms): 100 to 684 s each on 16 vCPUs (AMD EPYC).", "levels of the glass in our DFT code, once with HSE06 and twice with dielectric-dependent PBE0, 6 runs (111 atoms): 326 to 715 s each on 16 vCPUs (AMD EPYC, Intel Xeon).", "melt and quench of the insulator on the channel with PET-MAD, 10 runs (254 atoms): 689 to 1,844 s each on 16 vCPUs (AMD EPYC, Intel Xeon).", "r²SCAN relaxation of the stack in our DFT code, 10 runs (254 atoms): 304 to 1,324 s each on 16 vCPUs (AMD EPYC, Intel Xeon)."]}